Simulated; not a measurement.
{"formula": "Cs6Au3HBr2", "space_group": "C2/m", "property": "Bader charges", "method": {"name": "r²SCAN+rVV10, with Bader's analysis of the density", "program": "our DFT code", "known_error": "In our tests on over 100 crystals, our DFT code's and VASP's mean charges of an element differed by 0.01 e in the median, and by about 0.3 e at most, in perchlorates, where our DFT code's match a calculation with all the electrons."}, "notes": ["A Bader charge is not an oxidation state: in a salt it's usually smaller, and in an alloy it also counts how the atoms share the space.", "Our own script averages the atoms' charges, and gives any maximum of the density on a bond between two like atoms of a non-metal or metalloid to those atoms.", "The values leave out spin–orbit coupling.", "The remaining notes are on the crystal's structure and ground state.", "In our tests on compounds of Rh, Ir, Pd, Pt or Au with oxygen or a halogen, the gap in r²SCAN+rVV10 was typically 30 to 50% narrower than HSE06's, which may itself be too wide."], "values": {"mean_charges_e": {"Cs": 0.79, "Au": -0.78, "H": -0.77, "Br": -0.83}, "mean_basin_volumes_Å3": {"Cs": 41.0, "Au": 50.7, "H": 24.7, "Br": 47.1}}, "structure": {"cell": {"a": 8.616, "b": 14.857, "c": 8.705, "beta": 109.28}, "sites": [["Cs", "4i", 0.27, 0, 0.7464], ["Cs", "8j", 0.2334, 0.3442, 0.7365], ["Au", "2a", 0, 0, 0], ["Au", "4g", 0, 0.3218, 0], ["H", "2d", 0, 0.5, 0.5], ["Br", "4h", 0, 0.164, 0.5]], "relaxed_in": "r²SCAN+rVV10", "starting_structure": "a calculated one from the Alexandria database"}, "ground_state": {"method": "r²SCAN+rVV10", "program": "our DFT code", "energy_above_hull_meV_per_atom": 82, "magnetic_order": "none"}, "run_times": {"this_property": ["Our DFT code, r²SCAN+rVV10 single point with Bader charges (12 atoms, 84 k-points): 25 s on 16 vCPUs (Intel Xeon)."]}}